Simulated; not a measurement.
{"formula": "YRh5Si2", "space_group": "Immm", "property": "electric field gradients and quadrupole couplings", "method": {"name": "r²SCAN", "program": "dft", "known_error": "In our tests on 74 crystals, 83 quadrupole couplings of various elements lay typically 10% from the measured ones, and within 25% four times in five, though small ones can be far off."}, "notes": ["The gradients are for atoms at rest. Vzz is the tensor's principal value of largest size. A site's number counts its element's sites in the structure's order."], "caution": "Some of these results are doubtful; see the notes after them.", "values": {"sites": {"Y": {"Vzz_1e21_V_per_m2": 4.44, "asymmetry": 0.34}, "Rh1": {"Vzz_1e21_V_per_m2": -6.88, "asymmetry": 0.68, "Vzz_axis": "along a"}, "Rh2": {"Vzz_1e21_V_per_m2": -3.17, "asymmetry": 0.84, "Vzz_axis": "at 14° to its shortest bond (to Si)"}, "Si": {"Vzz_1e21_V_per_m2": 2.97, "asymmetry": 0.54}}}, "structure": {"cell": {"a": 3.824, "b": 6.658, "c": 9.75}, "sites": [["Y", "2a", 0, 0, 0], ["Rh", "2d", 0.5, 0, 0.5], ["Rh", "8l", 0, 0.2017, 0.3542], ["Si", "4j", 0.5, 0, 0.2634]], "relaxed_in": "r²SCAN", "starting_structure": "a calculated one from the Alexandria database"}, "ground_state": {"method": "r²SCAN", "program": "dft", "energy_above_hull_meV_per_atom": 63, "magnetic_order": "none"}, "notes_on_the_results": {"notes": ["By Löwdin's projections, Rh1's d orbitals hold 8.35 electrons, and dxy + dx²−y² − (dxz + dyz)/2 − dz² is −0.01, with z along the axis of Vzz; Rh2's d orbitals hold 8.37 electrons, and dxy + dx²−y² − (dxz + dyz)/2 − dz² is +0.12, with z along the axis of Vzz. These counts move charge from anions to cations, so they compare only between sites with like neighbours, and to about 0.03 electron. A positive imbalance makes Vzz more positive, but uneven p orbitals, which aren't counted, often outweigh it.", "At Y and Si, a coarser mesh of k-points may change the gradient by up to a quarter, or by 0.04 × 10²¹ V/m² where it is small.", "Where the asymmetry is near 1, Vzz's sign and axis say little."]}, "run_times": {"this_property": ["r²SCAN single point with electric field gradients, 2 runs (8 atoms): 13 s (1,728 k-points) and 21 s (3,600 k-points) on 16 vCPUs (AMD EPYC).", "r²SCAN single point (8 atoms, 675 k-points): 29 s on 4 vCPUs (AMD EPYC).", "Together these used 11 vCPU-minutes."]}}